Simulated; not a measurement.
{"formula": "SrRh3BAs", "space_group": "Cmcm", "property": "Bader charges", "method": {"name": "r²SCAN, with Bader's analysis of the density", "program": "our DFT code", "known_error": "In our tests on over 100 crystals, our DFT code's and VASP's mean charges of an element differed by 0.01 e in the median, and by about 0.3 e at most, in perchlorates, where our DFT code's match a calculation with all the electrons."}, "notes": ["Sites are numbered by element in the order of the structure's list, and are given only where an element's atoms differ by 0.05 e or more.", "A Bader charge is not an oxidation state: in a salt it's usually smaller, and in an alloy it also counts how the atoms share the space.", "Our own script averages the atoms' charges, and gives any maximum of the density on a bond between two like atoms of a non-metal or metalloid to those atoms.", "Electrons between the atoms, as in an electride, count as an atom's unless the density has a maximum there."], "structure": {"cell": {"a": 5.784, "b": 12.199, "c": 5.808}, "sites": [["Sr", "4c", 0, 0.2485, 0.25], ["Rh", "4c", 0, 0.6915, 0.25], ["Rh", "8e", 0.2527, 0, 0], ["B", "4c", 0, 0.5257, 0.25], ["As", "4c", 0, 0.8846, 0.25]], "relaxed_in": "r²SCAN", "starting_structure": "a calculated one from the Alexandria database"}, "values": {"mean_charges_e": {"Sr": 1.38, "Rh": -0.43, "B": 0.13, "As": -0.23}, "charges_of_unlike_sites_e": {"Rh1": -0.72, "Rh2": -0.29}, "mean_basin_volumes_Å3": {"Sr": 17.5, "Rh": 19.6, "B": 7.4, "As": 18.7}}, "ground_state": {"method": "r²SCAN", "program": "our DFT code", "energy_above_hull_meV_per_atom": 89, "magnetic_order": "none"}, "run_times": {"this_property": ["Our DFT code, r²SCAN single point with Bader charges (12 atoms, 480 k-points): 23 s on 16 vCPUs (Intel Xeon)."]}}